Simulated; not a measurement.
{"formula": "Ta3VW", "space_group": "C2/m", "property": "orbital make-up of the electronic states", "method": {"name": "r²SCAN, with Löwdin's projections of the states", "program": "our DFT code", "known_error": "In our tests on 61 crystals, our DFT code and VASP agreed within 0.05 eV on a centre and 1 point on a share nine times in ten, but another choice of orbitals often changes a share by 10 to 60% of itself, and typically moves a centre by 0.1 eV, or by 0.3 for an early metal's d and 0.7 for a metal's p."}, "notes": ["Our DFT code projects the states on free atoms' orbitals, made orthogonal by Löwdin's method, and our own script averages over energy, so counts and shares are approximate.", "A shell's centre is the mean energy of the middle 80% of its filled states, over all its element's atoms, and its marks are the means around their 10% and 90% points. Its count includes its share of the bonds, so a formally empty shell has one too.", "Energies are from the Fermi level, and states are counted down to −17 eV. A shell may have gaps between its marks, so its centre is a mean and needn't be a level. Weight in a distant band can pull a mark far out, and the centre too.", "Densities of states are of both spins, and are converged to about 5%, except beside narrow peaks and in dips. Those at the Fermi level are averaged over about 0.1 eV, so beside a steep edge they take in its tail.", "The rest of the states lies in shells that aren't named, such as most elements' outer s, or in no orbital, as between the atoms. Most metals' empty p shells aren't projected on, so their neighbours' counts and shares take in part of that weight.", "These states are calculated without spin–orbit coupling, which would split Ta 5d and W 5d.", "The remaining notes are on the crystal's structure and ground state.", "r²SCAN can give a metal moments that are too large, or that the real one lacks, and can choose the wrong order."], "values": {"filled_shells": {"Ta 5d": {"electrons_per_atom": 4.0, "centre_eV": -1.99, "lower_mark_eV": -4.0, "upper_mark_eV": -0.5}, "V 3d": {"electrons_per_atom": 3.8, "centre_eV": -1.4, "lower_mark_eV": -3.3, "upper_mark_eV": -0.3}, "W 5d": {"electrons_per_atom": 5.1, "centre_eV": -2.06, "lower_mark_eV": -4.0, "upper_mark_eV": -0.6}}, "states_at_the_fermi_level_per_eV_per_atom": 0.81, "mean_states_per_eV_per_atom_in_ranges_from_the_fermi_level": {"−1.5 to 0 eV": 1.33, "−0.3 to 0 eV": 0.93, "0 to 0.3 eV": 0.8, "0 to 1.5 eV": 0.55}, "shares_at_the_fermi_level_percent": {"Ta 5d": 46, "V 3d": 25, "W 5d": 12, "the rest": 17}, "states_at_the_fermi_level_per_eV_per_atom_of_its_element": {"Ta 5d": 0.62, "V 3d": 1.0, "W 5d": 0.49}}, "structure": {"cell": {"a": 13.302, "b": 4.554, "c": 5.616, "beta": 97.72}, "sites": [["Ta", "4i", 0.0058, 0, 0.2539], ["Ta", "4i", 0.2016, 0, 0.6501], ["Ta", "4i", 0.3956, 0, 0.048], ["V", "4i", 0.4038, 0, 0.5453], ["W", "4i", 0.1995, 0, 0.1536]], "relaxed_in": "r²SCAN", "starting_structure": "a calculated one from the Alexandria database"}, "ground_state": {"method": "r²SCAN", "program": "our DFT code", "energy_above_hull_meV_per_atom": 59, "magnetic_order": "antiferromagnetic"}, "notes_on_the_results": {"notes": ["Within 1.5 eV of the Fermi level the density of states, per eV and atom and averaged over about 0.1 eV, is highest (1.57) at −0.70 eV. It stays above half of that from −2.12 to +0.28 eV, which reaches beyond those 1.5 eV. Within 1.5 eV of the Fermi level it is lowest (0.35) at +1.15 eV."]}, "run_times": {"this_property": ["Our DFT code, r²SCAN single point with density of states (20 atoms, 168 k-points, 960-point k-mesh for the density of states, spin-polarised): 3.7 min on 16 vCPUs (AMD EPYC)."]}}